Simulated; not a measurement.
{"formula": "AgGaCr2O8", "space_group": "P-3", "property": "band gap", "method": {"name": "HSE06, without phonons or spin–orbit coupling, but for the values that name the coupling", "program": "dft", "known_error": "We have no test on chromates, and in our tests on 35 oxides of other early transition metals with wide gaps, HSE06 lay 1.0 eV above the measured edge of absorption on average."}, "notes": ["The chromate ion also absorbs light below this gap, by an excitation within the ion, so the gap is no edge of absorption.", "HSE06's band edges were sought on its k-mesh, at points where the ground state's bands lie at or near their edges, and where its own levels pointed to a narrower gap. So a place that symmetry doesn't fix is usually taken from those bands, and is only rough.", "Coordinates of k are in the reciprocal axes of the conventional cell."], "values": {"band_gap_eV": 3.1, "gap_type": "indirect", "valence_top_at": "Γ", "conduction_bottom_at": "near k = (0.42, −0.4, 0.4)", "least_direct_gap_eV": 3.16, "least_direct_gap_at": "near k = (0.42, −0.4, 0.33)", "band_gap_with_spin_orbit_eV": 3.04}, "structure": {"cell": {"a": 5.405, "c": 6.358}, "sites": [["Ag", "1a", 0, 0, 0], ["Ga", "1b", 0, 0, 0.5], ["Cr", "2d", "1/3", "2/3", 0.2324], ["O", "2d", "1/3", "2/3", 0.9832], ["O", "6g", 0.1434, 0.33, 0.3134]], "relaxed_in": "r²SCAN", "starting_structure": "a calculated one from the Alexandria database"}, "ground_state": {"method": "r²SCAN", "program": "dft", "energy_above_hull_meV_per_atom": 22, "band_gap_eV": 1.91, "magnetic_order": "none"}, "notes_on_the_results": {"notes": ["The gap with spin–orbit coupling is HSE06's, less the 0.06 eV that the coupling takes from the gap in r²SCAN on this structure."]}, "run_times": {"this_property": ["HSE06 single point with band energies (12 atoms, 72 k-points, bands at 3 k-points): 21 s on 16 vCPUs (AMD EPYC).", "r²SCAN+SOC single point with band energies (12 atoms, 72 k-points, with a search for the band edges over many further k-points): 11 s on 16 vCPUs (AMD EPYC).", "Together these used 8.5 vCPU-minutes.", "Of these, the runs added for a study of the band edges with spin–orbit coupling (methods run: r²SCAN+SOC) used 2.9 vCPU-minutes.", "A calculation may also rest on runs that weren't added for it."]}}